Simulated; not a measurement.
{"material": "amorphous SiO₂/largely crystalline HfO₂ with an oxide layer of 75% Ga and 25% Tl", "family": "dipole layers between amorphous silica and largely crystalline hafnia", "design": {"dopant": "Tl", "codopant": "Ga", "share": 75}, "added_cations_1e14_per_cm2": {"Ga": 5.44, "Tl": 1.81}, "method": "Learned potentials made this structure. NEP89 quenched the two films, and PET-MAD relaxed them, and then, with every mass set to 25 u, melted the middle of the stack at 5000 K, held it at 3200 K for 4.5 ps, cooled it to 1400 K in 9 ps and then to 100 K, and relaxed it. r²SCAN at 500 eV (PAW, Γ point, dipole correction) then relaxed it for up to 12 steps, towards 0.12 eV/Å. Atoms tagged 0 stayed where the potentials put them, and those tagged 2 moved as one body. The undoped stacks' and crystalline oxides' values were calculated beforehand in the DFT code, with the same PAW files. A threshold shift is the vacuum step of a blank, which is the same stack with a layer of HfO₂, less this stack's.", "check_against_measurements": "This method missed its check: for six elements, differences between mean shifts were 0.32 V off, where 0.25 was allowed and predicting no change gives 0.44. That supports a large change's direction, and not its size. The other quantities are unchecked. No measured shift was compared for Ga. No measured shift was compared for Tl.", "limits": "There is no silicon channel, gate metal or fixed charge, and the layer was put at the interface by hand. The potentials have no explicit long-range electrostatics. PET-MAD's energies favour large dipoles more than r²SCAN's do, so it probably exaggerates differences between layers. The slab's free faces can set its gap. The melt's height is fixed by an assumed volume for each oxide, which the added thickness mostly repeats.", "note": "This is one small glass. Its step scatters from glass to glass by 0.6 to 1.2 V, depending on the layer, so only the mean of many is a prediction. A state's shares are as the DFT code divides it among the atoms, and another division would give other shares.", "zero_of_the_shifts": "The blank only adds HfO₂ to HfO₂, which should shift nothing, yet its vacuum step lies 0.26 ± 0.05 V from that of the stack with no layer, for an unknown cause. So the zero of these shifts is unsure by about that much, and those from the blank were mostly more negative than the measured ones.", "threshold_shift_of_all_cells_V": {"mean": -0.435, "standard_error": 0.077, "cells": 125, "mean_from_the_stack_with_no_layer": -0.174}, "r2SCAN": {"vacuum_step_hafnia_less_silica_eV": -2.733, "slab_gap_eV": 2.646, "highest_filled_state_shares": {"O": 0.65, "Si": 0.03, "Hf": 0.0, "Ga": 0.01, "Tl": 0.3}, "lowest_empty_state_shares": {"O": 0.42, "Si": 0.0, "Hf": 0.57, "Ga": 0.01, "Tl": 0.0}, "threshold_shift_V": 1.053, "largest_force_left_eV_per_angstrom": 0.091, "dopants": {"Ga": {"effective_coordination_number": 3.97, "oxygen_bond_angstrom": 1.864, "share_of_its_oxygens_on_Si": 0.82, "share_of_its_oxygens_on_Hf": 0.32}, "Tl": {"effective_coordination_number": 4.94, "oxygen_bond_angstrom": 2.783, "share_of_its_oxygens_on_Si": 0.91, "share_of_its_oxygens_on_Hf": 0.0}}, "Si_O_Si_bridges": 38, "oxygens_on_one_Si": 20, "O_O_bonds": 0}, "structure_from_the_learned_potentials": {"cell_angstrom": [10.5, 10.5, 29.0], "elements": "O O Si O O Si O Si Si O O O Si O O O O O O O O O O Si O O O O O Si Si O Si Si O O O O Si O O O O Si Si O Si Si Si O O Si Si O Si O O O Si O O O Si O Si O O Si O O O Si O O Hf O O O Hf O Hf O O O O O O Hf O O Hf O O O O O Hf O Hf O Hf O Hf O Hf Hf O Hf Hf Hf O Hf O O Hf O O Hf O Hf O Hf O O O O O O O O Hf Hf O Hf O O O O Hf O Hf O O O Ga Ga O Ga Tl Ga O O O Ga O O O Ga O O Tl O", "tags": "101110010000011110111100011001100101111000100010100000101101001000011010121221211211122112111121122211222212222121212122112212211112111222211212111111111111111111", "positions_angstrom": [[7.214, 8.964, 11.59], [4.267, 9.809, 8.926], [2.63, 0.166, 12.274], [3.874, 4.995, 14.081], [1.097, 0.304, 12.853], [1.011, 0.326, 6.878], [6.202, 9.382, 7.005], [7.118, 10.489, 12.222], [4.406, 6.244, 7.347], [1.91, 1.123, 5.777], [3.037, 5.492, 7.738], [6.726, 3.792, 5.318], [10.164, 8.204, 6.766], [0.851, 6.174, 10.267], [5.789, 2.623, 18.002], [3.189, 9.12, 12.339], [8.218, 3.214, 11.756], [7.624, 4.59, 7.736], [2.175, 8.595, 10.021], [3.044, 6.521, 11.299], [3.348, 1.143, 13.371], [2.718, 0.579, 10.679], [8.337, 10.475, 7.996], [10.288, 6.881, 9.307], [7.386, 8.302, 9.044], [2.223, 4.141, 9.606], [9.488, 9.611, 10.713], [5.408, 3.419, 7.599], [9.9, 5.67, 8.301], [2.296, 7.98, 11.537], [2.339, 4.79, 13.855], [10.489, 1.35, 7.584], [3.357, 1.663, 6.304], [2.066, 5.259, 10.82], [8.288, 2.269, 6.664], [1.839, 4.526, 12.269], [0.846, 7.999, 12.242], [1.269, 5.85, 14.523], [8.288, 8.562, 10.42], [9.252, 4.658, 5.814], [2.946, 2.609, 7.585], [0.332, 9.541, 6.153], [3.328, 5.91, 18.005], [2.288, 4.052, 7.913], [7.985, 3.82, 6.346], [8.599, 2.178, 9.3], [7.535, 2.477, 10.516], [4.647, 9.438, 7.385], [2.742, 9.987, 9.458], [0.233, 6.815, 6.131], [1.908, 10.267, 8.103], [6.268, 4.406, 8.589], [8.918, 1.454, 7.902], [4.84, 5.424, 5.981], [0.315, 3.15, 15.17], [10.433, 8.205, 8.38], [1.763, 8.607, 15.413], [6.459, 3.612, 9.966], [7.622, 9.087, 7.659], [9.054, 7.101, 10.393], [4.16, 0.255, 6.532], [5.475, 5.844, 8.556], [8.832, 9.046, 15.42], [4.175, 7.852, 7.138], [10.364, 5.351, 6.769], [8.543, 8.26, 6.606], [1.026, 4.237, 6.912], [3.018, 9.238, 16.145], [0.827, 6.396, 17.688], [4.233, 2.712, 5.388], [6.771, 1.102, 11.025], [5.255, 3.833, 6.003], [7.541, 2.576, 14.75], [6.796, 0.73, 23.622], [7.102, 2.402, 19.513], [6.799, 4.23, 23.632], [1.545, 0.728, 23.623], [8.232, 0.518, 19.352], [2.84, 9.471, 23.254], [7.288, 8.631, 15.454], [7.168, 5.937, 19.535], [9.566, 2.478, 21.863], [5.917, 0.659, 16.28], [0.49, 2.426, 18.227], [8.837, 10.486, 16.38], [9.238, 7.73, 23.675], [6.844, 5.977, 21.67], [4.455, 4.268, 18.449], [5.721, 4.228, 20.038], [6.841, 9.48, 21.665], [1.88, 5.973, 19.509], [0.519, 0.684, 20.015], [3.015, 0.574, 19.338], [5.721, 7.661, 20.048], [6.845, 2.486, 21.668], [8.702, 5.894, 18.144], [9.688, 4.109, 18.191], [1.593, 5.974, 21.67], [2.843, 2.474, 23.256], [6.797, 7.731, 23.624], [6.823, 9.523, 19.62], [8.202, 4.068, 19.702], [8.092, 9.477, 23.249], [4.313, 9.473, 21.863], [0.179, 0.728, 22.149], [8.093, 2.476, 23.253], [10.242, 4.14, 16.291], [8.093, 5.977, 23.256], [2.842, 5.972, 23.258], [0.178, 7.727, 22.15], [3.986, 7.724, 23.68], [4.548, 0.955, 17.848], [3.991, 4.222, 23.682], [0.274, 9.474, 18.143], [5.427, 7.724, 22.153], [0.458, 7.64, 19.996], [4.315, 5.974, 21.87], [9.859, 0.774, 18.114], [1.544, 7.724, 23.626], [0.182, 4.227, 22.153], [0.432, 4.437, 19.831], [1.81, 9.422, 19.536], [9.237, 0.724, 23.674], [9.564, 9.478, 21.857], [9.545, 8.983, 14.018], [3.985, 0.719, 23.676], [1.595, 2.484, 21.669], [5.698, 0.843, 19.965], [8.43, 2.38, 17.692], [3.308, 2.637, 17.912], [4.466, 7.61, 18.393], [5.432, 4.226, 22.157], [5.808, 5.953, 18.088], [1.975, 2.378, 19.54], [3.042, 7.704, 19.877], [4.318, 2.477, 21.869], [1.591, 9.475, 21.666], [9.241, 4.225, 23.676], [5.427, 0.724, 22.15], [8.118, 7.985, 19.373], [9.78, 7.629, 18.284], [1.548, 4.227, 23.631], [3.1, 0.396, 16.164], [9.565, 5.977, 21.866], [5.853, 9.661, 15.039], [2.119, 1.31, 14.723], [9.685, 7.858, 16.248], [7.554, 1.519, 16.149], [9.512, 6.049, 12.892], [0.927, 7.04, 15.821], [8.552, 0.542, 12.826], [0.522, 1.577, 15.649], [1.928, 3.367, 14.729], [8.626, 2.341, 13.291], [5.405, 9.471, 18.233], [2.994, 4.205, 19.87], [4.462, 8.655, 15.725], [10.249, 9.588, 12.434], [6.021, 10.428, 13.4], [2.89, 8.865, 17.747], [5.247, 3.306, 13.142], [10.083, 3.281, 13.766]]}, "structure_after_r2SCAN": {"cell_angstrom": [10.5, 10.5, 29.0], "elements": "O O Si O O Si O Si Si O O O Si O O O O O O O O O O Si O O O O O Si Si O Si Si O O O O Si O O O O Si Si O Si Si Si O O Si Si O Si O O O Si O O O Si O Si O O Si O O O Si O O Hf O O O Hf O Hf O O O O O O Hf O O Hf O O O O O Hf O Hf O Hf O Hf O Hf Hf O Hf Hf Hf O Hf O O Hf O O Hf O Hf O Hf O O O O O O O O Hf Hf O Hf O O O O Hf O Hf O O O Ga Ga O Ga Tl Ga O O O Ga O O O Ga O O Tl O", "tags": "101110010000011110111100011001100101111000100010100000101101001000011010121221211211122112111121122211222212222121212122112212211112111222211212111111111111111111", "positions_angstrom": [[7.219, 8.927, 11.544], [4.267, 9.809, 8.926], [2.714, 0.065, 12.225], [3.85, 4.84, 14.048], [1.196, 0.14, 12.931], [1.011, 0.326, 6.878], [6.202, 9.382, 7.005], [7.102, 10.444, 12.154], [4.406, 6.244, 7.347], [1.91, 1.123, 5.777], [3.037, 5.492, 7.738], [6.726, 3.792, 5.318], [10.164, 8.204, 6.766], [0.844, 6.125, 10.257], [5.9, 2.433, 17.691], [3.293, 9.028, 12.252], [8.204, 3.218, 11.709], [7.624, 4.59, 7.736], [2.245, 8.49, 9.945], [3.08, 6.41, 11.255], [3.42, 1.088, 13.261], [2.642, 0.495, 10.654], [8.337, 10.475, 7.996], [10.288, 6.881, 9.307], [7.386, 8.302, 9.044], [2.213, 4.085, 9.578], [9.519, 9.588, 10.682], [5.408, 3.419, 7.599], [9.9, 5.67, 8.301], [2.382, 7.888, 11.461], [2.338, 4.597, 13.75], [10.489, 1.35, 7.584], [3.357, 1.663, 6.304], [2.062, 5.19, 10.775], [8.288, 2.269, 6.664], [1.872, 4.362, 12.169], [0.945, 7.925, 12.173], [1.211, 5.63, 14.336], [8.304, 8.545, 10.397], [9.252, 4.658, 5.814], [2.946, 2.609, 7.585], [0.332, 9.541, 6.153], [3.412, 5.729, 17.693], [2.288, 4.052, 7.913], [7.985, 3.82, 6.346], [8.599, 2.178, 9.3], [7.514, 2.469, 10.477], [4.647, 9.438, 7.385], [2.737, 9.927, 9.424], [0.233, 6.815, 6.131], [1.908, 10.267, 8.103], [6.268, 4.406, 8.589], [8.918, 1.454, 7.902], [4.84, 5.424, 5.981], [0.322, 2.952, 15.022], [10.433, 8.205, 8.38], [1.774, 8.407, 15.148], [6.43, 3.599, 9.961], [7.622, 9.087, 7.659], [9.064, 7.087, 10.396], [4.16, 0.255, 6.532], [5.475, 5.844, 8.556], [8.798, 8.835, 15.187], [4.175, 7.852, 7.138], [10.364, 5.351, 6.769], [8.543, 8.26, 6.606], [1.026, 4.237, 6.912], [3.028, 9.02, 15.892], [0.88, 6.2, 17.436], [4.233, 2.712, 5.388], [6.776, 1.08, 10.978], [5.255, 3.833, 6.003], [7.502, 2.568, 14.64], [6.944, 0.554, 23.312], [7.228, 2.205, 19.191], [6.947, 4.053, 23.322], [1.692, 0.552, 23.312], [8.331, 0.311, 18.969], [2.988, 9.294, 22.943], [7.269, 8.382, 15.288], [7.243, 5.769, 19.225], [9.714, 2.302, 21.553], [5.969, 0.436, 16.035], [0.589, 2.312, 17.999], [8.835, 10.297, 16.082], [9.385, 7.554, 23.364], [6.992, 5.8, 21.36], [4.559, 4.092, 18.122], [5.822, 4.06, 19.72], [6.989, 9.304, 21.355], [2.006, 5.806, 19.21], [0.644, 0.509, 19.7], [3.126, 0.384, 19.051], [5.831, 7.466, 19.729], [6.993, 2.31, 21.358], [8.787, 5.742, 17.897], [9.781, 3.97, 17.973], [1.74, 5.798, 21.36], [2.991, 2.298, 22.946], [6.944, 7.555, 23.313], [6.93, 9.353, 19.307], [8.294, 3.886, 19.428], [8.24, 9.3, 22.938], [4.46, 9.296, 21.553], [0.326, 0.552, 21.838], [8.241, 2.3, 22.942], [10.224, 4.003, 16.053], [8.241, 5.8, 22.945], [2.989, 5.795, 22.948], [0.326, 7.55, 21.839], [4.134, 7.548, 23.37], [4.629, 0.773, 17.562], [4.139, 4.046, 23.372], [0.347, 9.313, 17.837], [5.575, 7.548, 21.842], [0.58, 7.483, 19.707], [4.463, 5.798, 21.559], [10.001, 0.635, 17.7], [1.692, 7.547, 23.315], [0.329, 4.051, 21.843], [0.543, 4.296, 19.596], [1.898, 9.249, 19.232], [9.385, 0.548, 23.363], [9.712, 9.302, 21.547], [9.431, 8.744, 13.752], [4.133, 0.542, 23.366], [1.743, 2.308, 21.359], [5.823, 0.671, 19.678], [8.536, 2.218, 17.412], [3.406, 2.446, 17.616], [4.559, 7.429, 18.062], [5.58, 4.05, 21.846], [5.904, 5.777, 17.762], [2.101, 2.194, 19.247], [3.167, 7.518, 19.585], [4.465, 2.3, 21.559], [1.739, 9.299, 21.356], [9.388, 4.049, 23.366], [5.574, 0.548, 21.84], [8.224, 7.816, 19.126], [9.861, 7.475, 18.036], [1.696, 4.05, 23.32], [3.115, 0.173, 15.932], [9.713, 5.801, 21.556], [5.86, 9.425, 14.833], [2.09, 1.11, 14.552], [9.702, 7.683, 16.005], [7.562, 1.362, 15.909], [9.398, 5.76, 12.731], [0.928, 6.858, 15.579], [8.505, 0.472, 12.824], [0.5, 1.393, 15.597], [1.934, 3.154, 14.617], [8.575, 2.266, 13.194], [5.455, 9.296, 17.971], [3.114, 4.028, 19.556], [4.481, 8.408, 15.536], [10.34, 9.441, 12.348], [5.957, 10.335, 13.282], [2.903, 8.636, 17.481], [5.226, 3.212, 12.99], [10.156, 2.996, 13.588]]}, "run_times": ["melt and quench of 2 cells with the learned potential PET-MAD, 64 runs (162 atoms): 3,101 to 7,456 s each on 4 vCPUs (AMD EPYC, Intel Xeon).", "r²SCAN relaxation, 126 runs (162 atoms): 112 to 1,014 s each on 16 vCPUs (AMD EPYC, Intel Xeon).", "HSE06 single point, 4 runs (162 atoms): 435 to 557 s each on 16 vCPUs (AMD EPYC)."]}